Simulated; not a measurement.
{"formula": "BeO", "space_group": "I4/m", "property": "refractive index and optical absorption", "method": {"name": "r²SCAN by independent particles, moved to HSE06's gap, without excitons, local fields, phonons or spin–orbit coupling", "program": "dft", "known_error": "In our tests on 54 crystals with direct gaps over 1.2 eV, it missed the refractive index measured below the gap by 3% on average, while Abbe numbers were about a quarter too high, and absorption near the edge was often only half the measured."}, "notes": ["The onsets rest on HSE06's gap, which is too narrow in such oxides, and leave out excitons, which lower a real edge and so take back some of that error: little of it in MgO, and more than all of it in cubic Li₂O.", "The remaining notes are on the crystal's structure and ground state.", "The gap in r²SCAN is typically 20 to 30% too narrow, by our tests."], "caution": "The crystal's structure or ground state is in some doubt; see the notes after the results.", "values": {"refractive_index_at_long_wavelengths": 1.61, "electronic_permittivity": 2.58, "refractive_index_at_589_nm": 1.62, "birefringence_at_long_wavelengths": 0.0, "birefringence_at_589_nm": 0.0, "abbe_number": 100, "onset_of_direct_absorption_at_1_per_μm_eV": 8.44, "onset_above_band_gap_eV": 0.05, "onset_of_direct_absorption_at_10_per_μm_eV": 9.15, "direct_absorption_at_589_nm_per_μm": 0, "efficiency_of_an_ideal_solar_cell_0.5_μm_thick_by_direct_absorption_percent": 0.0}, "measured": ["Measured on BeO (alpha, P63mc): electronic permittivity 3 (300 K, approximate).", "Measured on BeO (wurtzite, P63mc): electronic permittivity 2.95.", "Measured on BeO (P63mc): electronic permittivity 3 (optical dielectric constant).", "Measured on BeO (phase not stated): refractive index 1.73 (single crystal, median index).", "Measured on BeO (hexagonal, P63mc): refractive index 1.719 (293 K).", "Measured on BeO (P63mc): refractive index 1.724 (at 589 nm).", "Measured on BeO (P63mc): size of the birefringence 0.014 (single crystal).", "Measured on BeO (bromellite, P63mc): size of the birefringence 0.015 (at 589 nm)."], "structure": {"cell": {"a": 6.786, "c": 2.763}, "sites": [["Be", "8h", 0.1292, 0.2959, 0], ["O", "8h", 0.1035, 0.718, 0]], "relaxed_in": "r²SCAN", "starting_structure": "a calculated one from the Alexandria database"}, "ground_state": {"method": "r²SCAN", "program": "dft", "energy_above_hull_meV_per_atom": 104, "magnetic_order": "none"}, "notes_on_the_results": {"notes": ["Every transition is moved up by 1.16 eV, which makes the least direct gap 8.39 eV, as in HSE06. That is also its band gap.", "The transition across r²SCAN's least direct gap, at Γ, is allowed: its Kane energy 2|p|²/m is 2.72 eV, as a mean over polarisations (0.00 across c and 8.2 along c).", "Some polarisation reaches 1 per μm at 8.40 eV, and at 8.70 eV all of them do, a spread of 0.31 eV. By axis, it is first reached at 8.70 eV across c and 8.40 eV along c.", "Up to 15 eV, the mean ε₂, smoothed by 0.1 eV, has peaks of 3.8 at 13.0 eV and 3.4 at 14.4 eV.", "The remaining notes are on the crystal's structure and ground state.", "The crystal lies 104 meV per atom above another structure of this formula, a measured one (COD 9008861) in space group P6_3mc."]}, "run_times": {"this_property": ["HSE06 single point with band energies (8 atoms, 81 k-points, bands at 4 k-points): 7 s on 16 vCPUs (AMD EPYC).", "r²SCAN single point with independent-particle optics (8 atoms, 320 k-points, 80-point k-mesh for the optics, 36 bands, k·p interpolation between the k-points): 17 s on 4 vCPUs (AMD EPYC).", "r²SCAN single point with independent-particle optics (8 atoms, 320 k-points, 1 k-point for the optics, 15 empty bands): 5 s on 4 vCPUs (AMD EPYC).", "Together these used 3.3 vCPU-minutes."]}}